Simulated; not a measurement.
{"formula": "Sc5Mg6Zr", "space_group": "Cmmm", "property": "electric field gradients and quadrupole couplings", "method": {"name": "r²SCAN", "program": "dft", "known_error": "In our tests on 74 crystals, none a known magnet or with a U, 83 quadrupole couplings lay typically 10% from the measured ones, but small ones can be far off, and in four salts with nearly degenerate d orbitals Fe's Mössbauer splittings were mostly 1.6 to 3 times too large."}, "notes": ["The gradients are for atoms at rest. Vzz is the tensor's principal value of largest size. A coupling is the size of eQVzz/h, for the isotope's tabulated quadrupole moment Q (Stone, IAEA, INDC(NDS)-0833, 2021). A site's number counts its element's sites in the structure's order.", "The gradients are those of the magnetic state, whose order, uneven filling of the orbitals or slight distortion can give a site a gradient or an asymmetry that the structure's symmetry forbids. Where it makes a site's atoms differ, the largest is given. An NQR line leaves out the hyperfine field of that order, which would split it.", "The remaining notes are on the crystal's structure and ground state.", "r²SCAN can give a metal moments that are too large, or that the real one lacks, and can choose the wrong order."], "caution": "Some of these results are doubtful; see the notes after them.", "structure": {"cell": {"a": 5.076, "b": 15.252, "c": 7.141}, "sites": [["Sc", "2a", 0, 0, 0], ["Sc", "4i", 0, 0.3331, 0], ["Sc", "4j", 0, 0.3364, 0.5], ["Mg", "4l", 0, 0.5, 0.248], ["Mg", "8n", 0, 0.1671, 0.2517], ["Zr", "2d", 0, 0, 0.5]], "relaxed_in": "r²SCAN", "starting_structure": "a calculated one from the Alexandria database"}, "values": {"sites": {"Sc1": {"Vzz_1e21_V_per_m2": -1.09, "asymmetry": 0.38, "Vzz_axis": "along c", "isotope": "45Sc", "quadrupole_coupling_size_MHz": 5.78, "highest_NQR_line_MHz": 1.22}, "Sc2": {"Vzz_1e21_V_per_m2": 0.17, "asymmetry": 0.94, "Vzz_axis": "at 71° to its shortest bond (to Mg)", "isotope": "45Sc", "quadrupole_coupling_size_MHz": 0.902, "highest_NQR_line_MHz": 0.175}, "Sc3": {"Vzz_1e21_V_per_m2": -0.41, "asymmetry": 0.76, "Vzz_axis": "at 75° to its shortest bond (to Mg)", "isotope": "45Sc", "quadrupole_coupling_size_MHz": 2.16, "highest_NQR_line_MHz": 0.435}, "Mg1": {"Vzz_1e21_V_per_m2": 0.28, "asymmetry": 0.44, "isotope": "25Mg", "quadrupole_coupling_size_MHz": 1.35, "highest_NQR_line_MHz": 0.392}, "Mg2": {"Vzz_1e21_V_per_m2": -0.3, "asymmetry": 0.26, "isotope": "25Mg", "quadrupole_coupling_size_MHz": 1.43, "highest_NQR_line_MHz": 0.424}, "Zr": {"Vzz_1e21_V_per_m2": -1.13, "asymmetry": 0.76, "isotope": "91Zr", "quadrupole_coupling_size_MHz": 4.79, "highest_NQR_line_MHz": 1.32}}}, "ground_state": {"method": "r²SCAN", "program": "dft", "energy_above_hull_meV_per_atom": 27, "magnetic_order": "antiferromagnetic"}, "notes_on_the_results": {"notes": ["At Sc2, a coarser mesh of k-points changes the gradient by 8%.", "At Mg1, Mg2 and Zr, a coarser mesh of k-points may change the gradient by up to a quarter, or by 0.04 × 10²¹ V/m² where it is small.", "Where the asymmetry is near 1, Vzz's sign and axis say little.", "The remaining notes are on the crystal's structure and ground state.", "In its magnetic order, a distortion strains the crystal by up to 0.8%, which is averaged out in the structure that is given."]}, "run_times": {"this_property": ["r²SCAN single point with electric field gradients, 2 runs (24 atoms, spin-polarised): 2.5 min (160 k-points) and 5.5 min (350 k-points) on 16 vCPUs (AMD EPYC)."]}}